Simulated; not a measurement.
{"formula": "Ba3CrN4", "space_group": "Pnma", "property": "relaxed structure and formation energy", "method": {"name": "r²SCAN", "program": "dft", "known_error": "On compounds other than oxides and halides in our tests, it missed measured formation enthalpies by 0.06 eV per atom and volumes by 1.6% on average. Its competing phases and elements may have used any of our builds. Put on one zero, their energies agreed within 0.13 meV per atom in nine of ten, but about one magnetic run in fifty ended in another state."}, "notes": ["The hull is built from a list of measured and predicted phases of these elements, in the same method. Most of those were relaxed by a learned potential and then loosely by DFT, which in a few left the potential's cell as it was.", "In our tests the cohesive energies of 22 transition metals missed by 0.4 eV per atom on average, and a compound carries its elements' errors in proportion.", "A label such as Ba1 counts that element's sites, in the structure's order.", "The formation energy is relative to bcc Ba, antiferromagnetic bcc Cr and N₂ molecules.", "The gap in r²SCAN is typically 20 to 30% too narrow, by our tests."], "structure": {"cell": {"a": 7.75, "b": 9.554, "c": 7.903}, "sites": [["Ba", "4c", 0.1542, 0.25, 0.0813], ["Ba", "8d", 0.0493, 0.5451, 0.2829], ["Cr", "4c", 0.2212, 0.25, 0.516], ["N", "4c", 0.014, 0.25, 0.4343], ["N", "4c", 0.2083, 0.25, 0.7381], ["N", "8d", 0.1698, 0.5986, 0.9558]], "relaxed_in": "r²SCAN", "before_relaxation": {"source": "a calculated one from the Alexandria database", "space_group": "Pnma", "cell": {"a": 7.819, "b": 9.693, "c": 7.982}, "sites": [["Ba", "4c", 0.1538, 0.25, 0.0824], ["Ba", "8d", 0.0496, 0.5468, 0.2822], ["Cr", "4c", 0.221, 0.25, 0.5155], ["N", "4c", 0.0134, 0.25, 0.434], ["N", "4c", 0.2078, 0.25, 0.7384], ["N", "8d", 0.1694, 0.599, 0.955]]}}, "values": {"formation_energy_eV_per_atom": -1.008, "energy_above_hull_meV_per_atom": 27, "cohesive_energy_eV_per_atom": 4.6, "band_gap_eV": 1.91, "gap_is_direct": true, "least_direct_gap_eV": 1.91, "density_g_per_cm3": 5.9, "volume_Å3_per_atom": 18.29, "magnetic_order": "none", "dimensions_of_bonding": 3, "is_polar": false, "nearest_neighbours_Å": {"Cr–N": 1.73, "Ba–N": 2.74}, "neighbours": {"Ba1": "9 N (5 at 2.74 to 2.99 and 4 at 3.48 to 3.57 Å), 2 Ba at 3.34 Å and 2 Cr at 3.44 and 3.48 Å", "Ba2": "7 N at 2.74 to 3.08 Å [1 more N at 3.63 Å]", "Cr": "4 N (1 at 1.73, 2 at 1.74 and 1 at 1.76 Å) [CrN₄ tetrahedron]", "N1": "1 Cr at 1.73 Å and 6 Ba at 2.79 to 3.08 Å", "N2": "1 Cr at 1.76 Å and 5 Ba (3 at 2.74 and 2 at 2.80 Å)", "N3": "1 Cr at 1.74 Å and 7 Ba (4 at 2.80 to 2.91 and 3 at 3.48 to 3.63 Å)"}, "shortest_distances_of_other_pairs_Å": {"Ba–Cr": 3.28}, "lowest_mixture_of_other_formulas": [{"formula": "Ba2CrN3", "space_group": "P-1", "share_of_atoms": 0.562, "formation_energy_eV_per_atom": -1.045, "structure_is_by_analogy": true}, {"formula": "Ba5CrN5", "space_group": "C2/m", "share_of_atoms": 0.344, "formation_energy_eV_per_atom": -0.93, "structure_is_from": "the Materials Project"}, {"formula": "BaN2", "space_group": "C2/c", "share_of_atoms": 0.094, "formation_energy_eV_per_atom": -0.68, "structure_is_from": "the Materials Project"}], "energy_above_that_mixture_meV_per_atom": -36}, "notes_on_the_results": {"notes": ["DFT reaches this structure both by itself and after a learned potential has taken the relaxation's first steps. No distortion of lower symmetry was looked for, except any that an order of spins or orbitals brings, so the crystal may be unstable against one.", "Through its 9 N, Ba1 shares faces with 8 Ba and 1 Cr, edges with 4 Ba and 1 Cr, and corners with 10 Ba and 4 Cr. Through its 7 N, Ba2 shares faces with 4 Ba, edges with 5 Ba and 3 Cr, and corners with 10 Ba and 1 Cr. Through its 4 N, Cr shares a face with 1 Ba, edges with 7 Ba, and corners with 6 Ba.", "The crystal lies 27 meV per atom above another structure of this formula, one built by analogy with a form of Sr₃CrN₄, in space group Pbca. That structure has a formation energy of −1.035 eV per atom and 19.9 Å³ per atom, and is listed with 64 atoms in its primitive cell. On its own mesh of k-points, that structure's gap is 1.7 eV in r²SCAN.", "The relaxed crystal is itself among the listed phases, one from Alexandria.", "No moments survive from a start with parallel spins.", "The band gap is direct, at Γ."]}, "run_times": {"relaxation_and_ground_state": ["The learned potential PET-OMat, first guess at the structure, which DFT may not use (32 atoms): 35 s on 4 vCPUs (AMD EPYC).", "r²SCAN single point, 3 runs (32 atoms): from 14 s to 16 s (both of those: 3×3×3 k-mesh, spin-polarised) on 16 vCPUs (AMD EPYC), summing to 45 s.", "r²SCAN relaxation, 3 runs (32 atoms): from 12 s (3×3×3 k-mesh, 2 steps) to 22 s (3×3×3 k-mesh, 7 steps) on 16 vCPUs (AMD EPYC), summing to 48 s.", "r²SCAN single point with band energies (32 atoms, 3×3×3 k-mesh, bands at 42 k-points): 21 s on 16 vCPUs (AMD EPYC).", "r²SCAN single point with band energies (32 atoms, 3×3×3 k-mesh, bands at 4 k-points): 22 s on 4 vCPUs (AMD EPYC).", "Together these used 34 vCPU-minutes."]}}